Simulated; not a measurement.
{"formula": "C17H38N4O3", "space_group": "P1", "property": "refractive index and optical absorption", "method": {"name": "r²SCAN+rVV10 by independent particles, moved to HSE06's gap, without excitons, local fields, phonons or spin–orbit coupling", "program": "dft", "known_error": "In our tests on three crystals of molecules or rare-gas atoms the refractive index was 6 to 9% too high, partly because their relaxed cells are denser than the measured ones."}, "notes": ["The onsets rest on HSE06's gap, which is too narrow in such crystals, and leave out excitons, which lower a real edge and so take back much of that error, or reverse it. In our two tests, that gap lay 0.3 and 0.4 eV above the measured edge of absorption.", "Coordinates of k are in the reciprocal axes of the conventional cell.", "The remaining notes are on the crystal's structure and ground state.", "In a crystal of molecules, the gap in r²SCAN+rVV10 was typically 35 to 45% narrower than by G₀W₀ in our tests."], "caution": "The crystal's structure or ground state is in some doubt; see the notes after the results.", "values": {"refractive_index_at_long_wavelengths": 1.58, "electronic_permittivity": 2.5, "refractive_index_at_589_nm": 1.59, "refractive_index_at_589_nm_by_polarisation": {"at 9° from a": 1.58, "at 24° from c": 1.6, "at 58° from b": 1.6}, "birefringence_at_long_wavelengths": 0.014, "birefringence_at_589_nm": 0.016, "abbe_number": 60, "onset_of_direct_absorption_at_1_per_μm_eV": 5.78, "onset_above_band_gap_eV": 0.06, "onset_of_direct_absorption_at_10_per_μm_eV": 5.8, "direct_absorption_at_589_nm_per_μm": 0, "efficiency_of_an_ideal_solar_cell_0.5_μm_thick_by_direct_absorption_percent": 0.0}, "structure": {"cell": {"a": 7.626, "b": 9.078, "c": 9.033, "alpha": 117.91, "beta": 106.77, "gamma": 102.17}, "sites": [["C", "1a", 0, 0, 0], ["C", "1a", 0.0727, 0.7189, 0.1942], ["C", "1a", 0.1115, 0.8435, 0.3964], ["C", "1a", 0.1206, 0.9393, 0.1083], ["C", "1a", 0.3146, 0.731, 0.761], ["C", "1a", 0.4762, 0.5224, 0.3589], ["C", "1a", 0.5665, 0.3319, 0.7459], ["C", "1a", 0.5861, 0.6604, 0.3316], ["C", "1a", 0.5298, 0.8145, 0.9056], ["C", "1a", 0.6652, 0.1828, 0.4902], ["C", "1a", 0.7391, 0.3393, 0.6931], ["C", "1a", 0.659, -0.0116, 0.9359], ["C", "1a", 0.8099, 0.7019, 0.4034], ["C", "1a", 0.8481, 0.2929, 0.3559], ["C", "1a", 0.9701, 0.0319, 0.5715], ["C", "1a", 0.9988, 0.183, 0.5379], ["C", "1a", 0.9525, 0.2484, 0.2299], ["H", "1a", 0.0759, 0.3164, 0.6738], ["H", "1a", 0.1063, 0.0751, 0.6943], ["H", "1a", 0.0988, 0.1761, 0.4718], ["H", "1a", 0.1831, 0.7979, 0.4817], ["H", "1a", 0.1093, 0.2819, 0.3116], ["H", "1a", 0.1008, 0.1084, 0.0021], ["H", "1a", 0.2115, 0.712, 0.1863], ["H", "1a", 0.2181, 0.9804, 0.4557], ["H", "1a", 0.205, 1.0534, 0.2574], ["H", "1a", 0.2312, 0.9039, 0.061], ["H", "1a", 0.2212, 0.6254, 0.7652], ["H", "1a", 0.3222, 0.5102, 0.3238], ["H", "1a", 0.2524, 0.8339, 0.7869], ["H", "1a", 0.3046, 0.6693, 0.6204], ["H", "1a", 0.4482, 0.3442, 0.6551], ["H", "1a", 0.4696, 0.3884, 0.2628], ["H", "1a", 0.5025, 0.2038, 0.7322], ["H", "1a", 0.55, 0.5587, 0.5017], ["H", "1a", 0.5172, 0.6859, 0.1191], ["H", "1a", 0.5686, 0.7881, 0.4104], ["H", "1a", 0.6151, 0.4431, 0.8906], ["H", "1a", 0.5463, 0.1956, 0.4009], ["H", "1a", 0.595, 0.054, 0.4736], ["H", "1a", 0.5963, 0.7147, 0.8592], ["H", "1a", 0.6583, 0.9588, 0.1885], ["H", "1a", 0.5954, 0.0891, -0.0146], ["H", "1a", 0.6521, -0.0389, 0.8014], ["H", "1a", 0.7009, 0.2831, 0.2803], ["H", "1a", 0.8227, 0.5794, 0.3066], ["H", "1a", 0.8543, 0.3245, 0.7857], ["H", "1a", 0.8699, 0.7231, 0.542], ["H", "1a", 0.8477, 0.0172, 0.6103], ["H", "1a", 0.8798, 0.607, 0.8482], ["H", "1a", 0.874, 0.8127, 0.1145], ["H", "1a", 0.97, 0.5795, 0.1336], ["H", "1a", 0.9113, 0.8834, 0.8537], ["H", "1a", 0.9337, 0.4355, 0.4757], ["H", "1a", 0.9566, 0.3418, 0.1833], ["O", "1a", 0.4937, 0.5865, 0.1376], ["O", "1a", 0.5301, 0.8549, 0.0787], ["O", "1a", 0.8242, 0.5054, 0.7125], ["N", "1a", 0.8123, 0.168, 0.4147], ["N", "1a", 0.9267, 0.8553, 0.408], ["N", "1a", 0.8634, 0.0586, 0.0744], ["N", "1a", 0.9819, 0.7788, 0.0787]], "relaxed_in": "r²SCAN+rVV10", "starting_structure": "a measured one from the Crystallography Open Database"}, "ground_state": {"method": "r²SCAN+rVV10", "program": "dft", "energy_above_hull_meV_per_atom": 134, "magnetic_order": "none"}, "notes_on_the_results": {"notes": ["Every transition is moved up by 1.05 eV, which makes the least direct gap 5.78 eV, as in HSE06. The band gap in HSE06 is 5.72 eV, and without phonons nothing is absorbed between the two.", "The transition across r²SCAN+rVV10's least direct gap, at the zone-boundary point k = (0.5, 0, 0), is weak: its Kane energy 2|p|²/m is 0.10 eV, as a mean over polarisations. No transition at that point up to 3.0 eV higher has a mean Kane energy of 1 eV. But absorption is strong just above that gap, so the transition across the least direct gap doesn't describe the edge.", "Some polarisation reaches 1 per μm at 5.78 eV, and at 6.01 eV all of them do, a spread of 0.23 eV. The first polarisation lies at 25° from c and the last at 43° from a, 83° apart.", "Up to 13 eV, the mean ε₂, smoothed by 0.1 eV, has peaks of 0.47 at 6.2 eV and 0.64 at 7.4 eV.", "The remaining notes are on the crystal's structure and ground state.", "The crystal's relaxation moved far from the starting structure.", "Its volume ends 6% smaller than in the measured structure from which it began. The calculation leaves out thermal and zero-point expansion."]}, "run_times": {"this_property": ["HSE06 single point with band energies (62 atoms, 12 k-points, bands at 6 k-points): 31 s on 16 vCPUs (AMD EPYC).", "r²SCAN+rVV10 single point with independent-particle optics (62 atoms, 36 k-points, 203 bands, k·p interpolation between the k-points): 53 s on 16 vCPUs (AMD EPYC).", "r²SCAN+rVV10 single point with independent-particle optics (62 atoms, 36 k-points, 1 k-point for the optics, 93 empty bands): 46 s on 16 vCPUs (AMD EPYC).", "Together these used 35 vCPU-minutes."]}}